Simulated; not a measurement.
{"formula": "MnTaS4", "space_group": "P2/m", "property": "magnetic ground state among collinear orders", "method": {"name": "r²SCAN+rVV10", "program": "dft", "known_error": "On metals of V to Ni other than oxides and halides in our tests, it told rightly whether a magnet has a net moment or is an antiferromagnet in 82 of 96, made strong magnets' net moments 14% too large on average, and gave moments to 13 of 22 that have no magnetic order. Its competing phases and elements may have used any of our builds. Put on one zero, their energies agreed within 0.13 meV per atom in nine of ten, but about one magnetic run in fifty ended in another state."}, "notes": ["The moments are spins alone, and a site's is that within a sphere whose radius is about 0.4 of its atom's shortest bond.", "A label such as S1 counts that element's sites, in the structure's order.", "The values with spin–orbit coupling rest on a further run, with no atom moved and the spins started along c. All the others leave it out.", "The polarisation is averaged over about 0.1 eV.", "Moments that are too large can reverse the polarisation's sign, as they do in iron.", "In our tests, without rVV10, r²SCAN made most magnetic metals' net moments too large, a few by over half. A weak moment can be several times too large, and even a large one may not be real.", "Without a U, r²SCAN+rVV10 can turn an insulating sulfide or selenide with moments into a metal, as r²SCAN did GaV₄S₈ in our tests, though most such metals had no gap in HSE06 either."], "caution": "Some of these results are doubtful; see the notes after them.", "structure": {"cell": {"a": 5.931, "b": 3.449, "c": 6.177, "beta": 108.23}, "sites": [["Mn", "1a", 0, 0, 0], ["Ta", "1e", 0.5, 0.5, 0], ["S", "2m", 0.2462, 0, 0.7577], ["S", "2n", 0.2453, 0.5, 0.237]], "relaxed_in": "r²SCAN+rVV10", "starting_structure": "a calculated one from the Alexandria database"}, "values": {"magnetic_order": "ferromagnetic", "kind_of_order_is_decided_in_this_method": true, "net_moment_μB_per_formula_unit": 3.86, "magnetisation_T": 0.38, "site_moments_μB": {"Mn": 3.53, "Ta": 0.15, "S1": -0.04, "S2": -0.04}, "spin_polarisation_at_fermi_level_percent": 51, "with_spin_orbit": {"sizes_of_spin_moments_μB": {"Mn": 3.53}, "net_spin_moment_μB_per_formula_unit": 3.87}, "without_it_on_the_same_k_points": {"sizes_of_spin_moments_μB": {"Mn": 3.53}, "net_spin_moment_μB_per_formula_unit": 3.87}, "list_of_orders": [{"order": "parallel spins", "energy_meV_per_magnetic_atom": 0}, {"order": "spins opposed in none of the Mn–Mn pairs at 3.45 Å, none at 5.93 Å and all at 6.18 Å", "energy_meV_per_magnetic_atom": 13.6}, {"order": "spins opposed in all of the Mn–Mn pairs at 3.45 Å, all at 5.93 Å and all at 6.18 Å", "energy_meV_per_magnetic_atom": 23}, {"order": "spins opposed in all of the Mn–Mn pairs at 3.45 Å, all at 5.93 Å and half at 6.18 Å", "energy_meV_per_magnetic_atom": 26}]}, "ground_state": {"method": "r²SCAN+rVV10", "program": "dft", "energy_above_hull_meV_per_atom": 31}, "notes_on_the_results": {"notes": ["By their coarse meshes of k-points, the list's energies can be several meV off.", "This is the lowest state found from 14 collinear starts. The list's distances and energies, per Mn, are from rougher runs with fewer k-points, on the structure relaxed from parallel spins. With the two compared states relaxed and with the full k-points, the best other state lies 11.1 meV per Mn higher. The list leaves out further states, from +32 up."]}}